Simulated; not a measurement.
{"material": "amorphous Zr₀.₈Lu₀.₂O₁.₉ on GaN", "family": "amorphous insulators on GaN and silicon carbide", "design": {"channel": "GaN", "host": "Zr", "guest": "Lu", "share": 0.2, "nitrogen": 0}, "what": "one cell of amorphous Zr₀.₈Lu₀.₂O₁.₉", "formula": "Lu6Zr24O57", "method": "Quenched from the melt with the learned potential PET-MAD, which also gave the vibrations, and relaxed with its cell in r²SCAN (our DFT code). The gap with vibrations is from one snapshot, so its difference from the gap at rest is noisy. A gap is at Γ. It passes over one filled level for every 20 anions, and up to as many empty ones that are spread over fewer than ten atoms. The optical permittivity is from r²SCAN in VASP.", "check_against_measurements": {"summary": "Barriers for holes were compared with 18 photoemission values from three groups, mostly of simple oxides on GaN. A change of insulator within one group's values was 0.63 eV off, against 1.03 eV for predicting no change, but among the metal oxides alone it was hardly better than predicting no change. Barriers for electrons failed the same check (1.6 eV off, no better than no change), and oxynitrides, the interface's own dipole and the other properties are unchecked.", "properties": {"barrier for holes": {"bar": "missed, with an error in a change of 0.63 eV, where 0.5 was allowed and predicting no change gives 1.03", "least_change_taken_as_resolved": "0.65 eV"}}, "failed": {"barrier for electrons": "an error in a change of 1.63 eV, against a bar of 0.50 and 1.60 for predicting no change"}}, "known_limit": "Against 12 measured cases on GaN and SiC, ten of this method's conduction edges were within about 0.8 eV, as often high as low. MgO's was about 3 eV too low, and that of an oxide of Al and Ti 1.5 eV too high. So a change in the barrier for electrons between insulators was no better than predicting none.", "caveats": ["By our own rule, a cell is partly crystallised if its cations' strongest Bragg peak is over half a perfect crystal's. Glassy ones have 0.15 to 0.4 of it, and some lie between.", "The hybrid's gaps of these glasses can miss those of real films by about 2 eV either way. Silica's is 9.9 eV against a measured 8.9 (Afanas'ev and Stesmans, 2000), and MgO's barriers on GaN are 2.3 eV for holes and 0.1 for electrons, against a measured 1.2 and 2.8 (Supardan and colleagues, 2019)."], "quench_ps": 13.8, "partly_crystallised": true, "density_g_cm3": 6.08, "optical_permittivity_zz": 4.325, "gap_ev": {"r2scan": 4.011, "hse06": 5.094, "dielectric_dependent_pbe0": 5.681, "dielectric_dependent_pbe0_with_vibrations": 5.66}, "cations": {"Lu": {"anions_around": 6.833, "median_bond_angstrom": 2.281}, "Zr": {"anions_around": 6.667, "median_bond_angstrom": 2.124}}, "largest_force_left_ev_angstrom": 0.126, "structure_from_learned_potential": {"lattice_angstrom": [[10.485, 0.0, 0.0], [0.0, 10.485, 0.0], [0.0, 0.0, 10.485]], "sites_fractional": [["O", 0.2709, 0.1235, 0.0618], ["O", 0.1427, 0.6686, 0.7815], ["Zr", 0.6149, 0.9507, 0.672], ["O", 0.8364, 0.0759, 0.3675], ["Zr", 0.7078, 0.8718, 0.0404], ["O", 0.5095, 0.2493, 0.0951], ["Zr", 0.4395, 0.0367, 0.1708], ["O", 0.8395, 0.9108, 0.1875], ["O", 0.3301, 0.9512, 0.5324], ["Zr", 0.8995, 0.4299, 0.323], ["O", 0.6302, 0.0358, 0.2233], ["O", 0.5349, 0.5384, 0.4794], ["Zr", 0.8394, 0.4711, 0.6527], ["O", 0.8181, 0.7661, 0.3822], ["Lu", 0.2953, 0.169, 0.8368], ["O", 0.2879, 0.6598, 0.273], ["O", 0.6319, 0.5658, 0.7051], ["O", 0.4815, 0.2873, 0.8426], ["O", 0.2279, 0.3652, 0.879], ["O", 0.5927, 0.7963, 0.5002], ["O", 0.5087, 0.5268, 0.2406], ["O", 0.7764, 0.9666, 0.5703], ["O", 0.077, 0.7738, 0.0874], ["O", 0.4154, 0.8801, 0.2866], ["O", 0.9892, 0.3029, 0.1847], ["Lu", 0.1585, 0.5696, 0.13], ["Zr", 0.6217, 0.1739, 0.9263], ["Zr", 0.0914, 0.2626, 0.5724], ["Zr", 0.7049, 0.9241, 0.3701], ["O", 0.1504, 0.1976, 0.4056], ["O", 0.8651, 0.6394, 0.7577], ["O", 0.9521, 0.1338, 0.6464], ["Lu", 0.3913, 0.4085, 0.9998], ["O", 0.0235, 0.5281, 0.9834], ["O", 0.7631, 0.5281, 0.224], ["O", 0.0438, 0.0633, 0.1596], ["Zr", 0.9702, 0.7792, 0.2633], ["Zr", 0.4161, 0.8923, 0.8899], ["Zr", 0.6921, 0.5967, 0.8861], ["O", 0.8089, 0.7098, 0.9991], ["Zr", 0.7895, 0.1662, 0.537], ["Lu", 0.9515, 0.3464, 0.9332], ["O", 0.1827, 0.4378, 0.5458], ["O", 0.3126, 0.6659, 0.5194], ["O", 0.3542, 0.1441, 0.3007], ["O", 0.0145, 0.5857, 0.2792], ["O", 0.7121, 0.331, 0.6048], ["O", 0.0114, 0.3958, 0.7256], ["Lu", 0.3426, 0.4847, 0.3961], ["O", 0.0164, 0.1487, 0.9046], ["O", 0.762, 0.2753, 0.0416], ["Zr", 0.3796, 0.132, 0.4925], ["O", 0.3346, 0.6005, 0.0272], ["O", 0.2566, 0.1874, 0.6454], ["Zr", 0.1718, 0.2131, 0.2168], ["O", 0.4747, 0.0499, 0.7826], ["O", 0.5885, 0.4837, 0.9994], ["O", 0.9244, 0.3227, 0.4859], ["O", 0.254, 0.3907, 0.1924], ["O", 0.5488, 0.7528, 0.9818], ["O", 0.81, 0.5386, 0.4696], ["O", 0.0981, 0.8593, 0.3672], ["O", 0.4224, 0.3205, 0.4957], ["Zr", 0.1349, 0.9584, 0.019], ["O", 0.5759, 0.0885, 0.5166], ["Zr", 0.2769, 0.8205, 0.4102], ["O", 0.7177, 0.134, 0.7577], ["Zr", 0.9878, 0.6972, 0.8907], ["O", 0.3277, 0.8767, 0.069], ["Zr", 0.1986, 0.4993, 0.733], ["O", 0.9978, 0.8938, 0.8857], ["O", 0.4911, 0.8073, 0.7384], ["O", 0.6245, 0.7691, 0.2245], ["O", 0.2423, 0.97, 0.8565], ["Zr", 0.8898, 0.0362, 0.8114], ["Zr", 0.6682, 0.6294, 0.366], ["Zr", 0.8498, 0.1319, 0.1787], ["Zr", 0.6379, 0.383, 0.165], ["O", 0.7247, 0.8922, 0.8266], ["Lu", 0.5266, 0.3787, 0.6578], ["O", 0.3889, 0.5221, 0.7227], ["O", 0.7893, 0.0514, 0.9963], ["O", 0.7537, 0.2885, 0.2899], ["O", 0.7856, 0.4258, 0.8449], ["Zr", 0.44, 0.7069, 0.154], ["O", 0.5411, 0.0046, 0.0], ["Zr", 0.4795, 0.6666, 0.6138]]}, "structure_after_r2scan": {"lattice_angstrom": [[10.754, -0.178, 0.151], [-0.178, 10.323, 0.125], [0.151, 0.125, 10.219]], "sites_fractional": [["O", 0.2592, 0.1192, 0.0555], ["O", 0.1743, 0.6886, 0.8028], ["Zr", 0.5828, 0.9869, 0.6733], ["O", 0.8243, 0.0661, 0.3442], ["Zr", 0.708, 0.8656, 0.0268], ["O", 0.5055, 0.2416, 0.1226], ["Zr", 0.437, 0.037, 0.1406], ["O", 0.8683, 0.912, 0.1312], ["O", 0.354, 0.9461, 0.5341], ["Zr", 0.8988, 0.4331, 0.3195], ["O", 0.6304, 0.0076, 0.1742], ["O", 0.5439, 0.5405, 0.4781], ["Zr", 0.8485, 0.4563, 0.6563], ["O", 0.8219, 0.8006, 0.3738], ["Lu", 0.3342, 0.1555, 0.8424], ["O", 0.2935, 0.6613, 0.2711], ["O", 0.6359, 0.5644, 0.7153], ["O", 0.4862, 0.3087, 0.8535], ["O", 0.2432, 0.3531, 0.8907], ["O", 0.6027, 0.796, 0.5066], ["O", 0.4837, 0.5066, 0.2215], ["O", 0.769, 0.9823, 0.6023], ["O", 0.0879, 0.7885, 0.0697], ["O", 0.4426, 0.8747, 0.2862], ["O", 0.9898, 0.3022, 0.1901], ["Lu", 0.1618, 0.5774, 0.1346], ["Zr", 0.6351, 0.2209, 0.9372], ["Zr", 0.0866, 0.2663, 0.5941], ["Zr", 0.6702, 0.9323, 0.3575], ["O", 0.1644, 0.2102, 0.4226], ["O", 0.8778, 0.6211, 0.764], ["O", 0.9314, 0.152, 0.6515], ["Lu", 0.3988, 0.4114, 0.0222], ["O", 0.0446, 0.5296, 0.9733], ["O", 0.7531, 0.5268, 0.2383], ["O", 0.0526, 0.0496, 0.1885], ["Zr", 0.9795, 0.8045, 0.2615], ["Zr", 0.3267, 0.7892, 0.8834], ["Zr", 0.6987, 0.5816, 0.8975], ["O", 0.8204, 0.7021, 0.9973], ["Zr", 0.7835, 0.173, 0.5127], ["Lu", 0.9517, 0.3465, 0.9518], ["O", 0.1999, 0.4368, 0.572], ["O", 0.3353, 0.6705, 0.5206], ["O", 0.3318, 0.1044, 0.2959], ["O", 0.0048, 0.6035, 0.2665], ["O", 0.7112, 0.3339, 0.5986], ["O", 0.0191, 0.394, 0.742], ["Lu", 0.3457, 0.4889, 0.4024], ["O", 0.9917, 0.143, 0.9525], ["O", 0.7683, 0.2777, 0.0831], ["Zr", 0.3414, 0.1362, 0.5034], ["O", 0.3325, 0.6127, 0.0074], ["O", 0.2221, 0.1642, 0.6681], ["Zr", 0.177, 0.2041, 0.225], ["O", 0.4599, 0.1387, 0.6689], ["O", 0.6082, 0.4465, 0.0125], ["O", 0.9363, 0.3377, 0.4897], ["O", 0.247, 0.3927, 0.1941], ["O", 0.5741, 0.712, 0.9862], ["O", 0.8344, 0.5553, 0.4801], ["O", 0.1141, 0.8531, 0.3745], ["O", 0.4269, 0.313, 0.4708], ["Zr", 0.0989, 0.988, 0.9986], ["O", 0.6009, 0.073, 0.4755], ["Zr", 0.292, 0.8224, 0.4068], ["O", 0.6846, 0.1394, 0.7583], ["Zr", 0.9889, 0.7052, 0.8911], ["O", 0.3748, 0.8605, 0.0584], ["Zr", 0.2061, 0.4948, 0.7624], ["O", 0.9822, 0.9015, 0.8553], ["O", 0.4622, 0.8247, 0.7474], ["O", 0.6361, 0.7569, 0.2293], ["O", 0.2385, 0.955, 0.8646], ["Zr", 0.8471, 0.0224, 0.7853], ["Zr", 0.6956, 0.6428, 0.39], ["Zr", 0.8655, 0.1149, 0.152], ["Zr", 0.6271, 0.3721, 0.2073], ["O", 0.7055, 0.8805, 0.8243], ["Lu", 0.5244, 0.3635, 0.6472], ["O", 0.391, 0.524, 0.7285], ["O", 0.7671, 0.0621, 0.9742], ["O", 0.7424, 0.3, 0.3425], ["O", 0.7846, 0.3923, 0.8494], ["Zr", 0.4588, 0.7068, 0.1603], ["O", 0.5012, 0.0644, 0.943], ["Zr", 0.4937, 0.6697, 0.6262]]}, "run_times": ["r²SCAN and HSE06 on the channel's crystal in our DFT code (4 atoms): 11 s on 16 vCPUs (Intel Xeon).", "melt, quench and vibrations of the glass with PET-MAD, 6 runs (87 atoms): 1,240 to 1,305 s each on 4 vCPUs (AMD EPYC).", "r²SCAN relaxation of the glass in our DFT code, 6 runs (87 atoms): 275 to 957 s each on 16 vCPUs (Intel Xeon).", "levels of the glass in our DFT code, once with HSE06 and twice with dielectric-dependent PBE0, 6 runs (87 atoms): 251 to 501 s each on 16 vCPUs (Intel Xeon).", "melt and quench of the insulator on the channel with PET-MAD, 10 runs (293 atoms): 653 to 1,608 s each on 16 vCPUs (AMD EPYC, Intel Xeon).", "r²SCAN relaxation of the stack in our DFT code, 10 runs (383 atoms): 479 to 1,152 s each on 16 vCPUs (Intel Xeon)."]}